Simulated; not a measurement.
{"formula": "Cu2FeGeSe4", "space_group": "I-42m", "property": "pair of antisites", "of": {"defect": "Cu and Fe on each other's sites", "charge": 0}, "method": {"name": "r²SCAN supercell, relaxed in a fixed cell", "program": "dft", "known_error": "It wasn't checked against measurement; in our tests larger cells changed it by up to 0.52 eV, and may change it by more where the two atoms aren't neighbours or leave their sites."}, "notes": ["Two nearby atoms of unlike elements, from among Cu, Fe and Ge, were exchanged in an antiferromagnetic supercell of 64 atoms that repeats every 11.2 Å, and all atoms were relaxed in the fixed cell.", "Only the neutral defect was calculated, though in a crystal with a gap a charged one may cost less.", "The remaining notes are on the crystal's structure and ground state.", "r²SCAN can choose the wrong magnetic order, or give one to a crystal that really has none."], "caution": "The crystal's structure or ground state is in some doubt; see the notes after the results.", "values": {"energy_to_exchange_two_nearby_atoms_eV": 0.25}, "structure": {"cell": {"a": 5.611, "c": 11.005}, "sites": [["Cu", "4d", 0, 0.5, 0.25], ["Fe", "2a", 0, 0, 0], ["Ge", "2b", 0, 0, 0.5], ["Se", "8i", 0.2519, 0.2519, 0.128]], "relaxed_in": "r²SCAN", "starting_structure": "a calculated one from the Materials Project"}, "ground_state": {"method": "r²SCAN", "program": "dft", "energy_above_hull_meV_per_atom": 13, "magnetic_order": "antiferromagnetic"}, "notes_on_the_results": {"notes": ["The cheapest pair is Cu–Fe (3.93 Å), whose exchange takes 0.25 eV.", "The mean distance to the atoms that were nearest to each site goes from 2.40 to 2.42 Å with Fe on Cu's site (4 Se) and from 2.45 to 2.42 Å with Cu on Fe's site (4 Se).", "The exchanged atoms' moments: Fe +3.2 μB, against −3.3 on its own site. Each is counted in a sphere whose size follows the atom's shortest bond, so part of a change can come from that. It has a net moment of 8.00 μB. The crystal's gap in r²SCAN is 0.54 eV, and the swap leaves no level deep in it, and no free electrons or holes.", "A learned potential (PET-OMat) gave DFT its first guesses, and found no other low minimum by pushing the atoms around this pair, leaving aside any in which it goes back. Also relaxed: Fe–Ge (3.97 Å), 0.74 eV higher; Cu–Ge (3.93 Å), 1.55 eV higher.", "The remaining notes are on the crystal's structure and ground state.", "Without a U, the gap in r²SCAN of a compound with moments on an open d shell can be several times too narrow."]}, "run_times": {"this_property": ["The learned potential PET-OMat, relaxations of a supercell with an antisite pair (64 atoms, 3 defect positions): 27 s on 16 vCPUs (AMD EPYC).", "r²SCAN relaxation in a fixed cell, 5 runs (64 atoms, 6 k-points, spin-polarised): from 69 s (4 steps) to 1.9 min (5 steps) on 16 vCPUs (AMD EPYC), summing to 7.4 min.", "r²SCAN single point, 9 runs (spin-polarised): from 30 s (16 atoms, 144 k-points) to 4.9 min (64 atoms, 36 k-points) on 16 vCPUs (AMD EPYC), summing to 14 min.", "r²SCAN single point (16 atoms, 24 k-points, spin-polarised): 37 s on 4 vCPUs (AMD EPYC).", "Together these used 5.7 vCPU-hours.", "Its runs, timed or not, include those on the perfect crystal."]}}